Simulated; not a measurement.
{"formula": "Co2Mn3Ti(PO4)6", "space_group": "P1", "property": "refractive index and optical absorption", "method": {"name": "r²SCAN+U by independent particles, moved to HSE06's gap, without excitons, local fields, phonons or spin–orbit coupling", "program": "dft", "known_error": "We have no test on magnets, and in our tests on 54 other crystals with direct gaps over 1.2 eV, it missed the refractive index measured below the gap by 3% on average."}, "notes": ["The onsets share the error of HSE06's gap. In our tests on 44 magnetic insulators of 3d metals, HSE06 missed the measured gap, mostly an edge of absorption, by 0.7 eV on average, and was usually too wide.", "Coordinates of k are in the reciprocal axes of the conventional cell.", "The remaining notes are on the crystal's structure and ground state.", "In our tests on oxides, the gap in r²SCAN with a U missed measured ones by 0.5 eV on average, and was about as often too wide as too narrow.", "r²SCAN+U can choose the wrong magnetic order, or give one to a crystal that really has none.", "With a U, an order of the d orbitals can distort a crystal far more than it really does."], "caution": "Some of these results are doubtful; see the notes after them.", "values": {"refractive_index_at_long_wavelengths": 1.91, "electronic_permittivity": 3.64, "refractive_index_at_589_nm": 2.09, "refractive_index_at_589_nm_by_polarisation": {"along b": 1.99, "along a": 2.03, "perpendicular to the ab plane": 2.24}, "birefringence_at_long_wavelengths": 0.056, "birefringence_at_589_nm": 0.251, "abbe_number": null, "onset_of_direct_absorption_at_1_per_μm_eV": 2.35, "onset_above_band_gap_eV": 0.2, "onset_of_direct_absorption_at_10_per_μm_eV": 2.43, "direct_absorption_at_589_nm_per_μm": 0, "efficiency_of_an_ideal_solar_cell_0.5_μm_thick_by_direct_absorption_percent": 13.2}, "structure": {"cell": {"a": 8.254, "b": 8.44, "c": 8.509, "alpha": 119.69, "beta": 118.85, "gamma": 90}, "sites": [["Co", "1a", 0, 0, 0], ["Co", "1a", 0.4966, 0.4972, 0.9922], ["Mn", "1a", 0.1326, 0.8549, 0.7058], ["Mn", "1a", 0.3575, 0.6428, 0.2844], ["Mn", "1a", 0.8539, 0.1403, 0.2781], ["Ti", "1a", 0.6419, 0.3575, 0.7083], ["P", "1a", 0.044, 0.5341, 0.7747], ["P", "1a", 0.2434, 0.0393, 0.4953], ["P", "1a", 0.4558, 0.2547, 0.2108], ["P", "1a", 0.5415, 0.7559, 0.7969], ["P", "1a", 0.7451, 0.9539, 0.4895], ["P", "1a", 0.9508, 0.4531, 0.2004], ["O", "1a", 0.0428, 0.7317, 0.8062], ["O", "1a", 0.0782, 0.0571, 0.3147], ["O", "1a", 0.1142, 0.4875, 0.1739], ["O", "1a", 0.1859, 0.0073, 0.6233], ["O", "1a", 0.2433, 0.5497, 0.9426], ["O", "1a", 0.2584, 0.0999, 0.0539], ["O", "1a", 0.3028, 0.8791, 0.3692], ["O", "1a", 0.3784, 0.816, 0.8217], ["O", "1a", 0.403, 0.2379, 0.6646], ["O", "1a", 0.4443, 0.4177, 0.1741], ["O", "1a", 0.5154, 0.3315, 0.4427], ["O", "1a", 0.5189, 0.7028, 0.59], ["O", "1a", 0.5619, 0.59, 0.8317], ["O", "1a", 0.5837, 0.7581, 0.3119], ["O", "1a", 0.6134, 0.1817, 0.1769], ["O", "1a", 0.6728, 0.1129, 0.5993], ["O", "1a", 0.7443, 0.919, 0.9822], ["O", "1a", 0.7497, 0.4227, 0.0102], ["O", "1a", 0.8103, 0.9947, 0.3699], ["O", "1a", 0.8886, 0.4899, 0.8101], ["O", "1a", 0.9084, 0.9467, 0.6767], ["O", "1a", 0.9399, 0.2528, 0.1704], ["O", "1a", 0.9746, 0.6068, 0.4066], ["O", "1a", 0.9927, 0.3742, 0.5494]], "relaxed_in": "r²SCAN+U (U = 2.3 eV on Co, 1.7 eV on Mn and 1.4 eV on Ti)", "starting_structure": "a calculated one from the Alexandria database"}, "ground_state": {"method": "r²SCAN+U", "program": "dft", "energy_above_hull_meV_per_atom": 34, "magnetic_order": "ferrimagnetic", "kind_of_order_is_decided_in_this_method": false}, "notes_on_the_results": {"notes": ["Every transition is moved up by 1.31 eV, which makes the least direct gap 2.24 eV, as in HSE06. The band gap in HSE06 is 2.15 eV, and without phonons nothing is absorbed between the two.", "The transition across r²SCAN+U's least direct gap, at a point near k = (0.01, 0, −0.34), is forbidden or nearly so: its Kane energy 2|p|²/m is under 0.01 eV. No transition at that point up to 3.0 eV higher has a mean Kane energy of 1 eV.", "The polarisations' onsets lie close together: their spread, from where one reaches 1 per μm to where all do, is 0.03 eV.", "Up to 9 eV, the mean ε₂, smoothed by 0.1 eV, has peaks of 2.3 at 2.5 eV, 2.6 at 5.6 eV and 2.3 at 6.4 eV.", "The mean index doesn't rise from 656 nm to 486, where it is 2.02 and 1.96, so it has no Abbe number.", "Sunlight (AM1.5G) offers 11.5 mA/cm² above the band gap of 2.15 eV, of which a film 500 nm thick on a mirror, with no reflection at its front, absorbs 7.8 by direct transitions. With only the radiative loss of a perfect absorber with that gap, a film's efficiency would be 13.2%. That is as uncertain as the absorption near the edge.", "The shift exceeds the gap that it corrects, so the strength of the absorption near the edge is uncertain. Where that absorption is strong, the index is uncertain too, even at long wavelengths. In a magnet one shift for all transitions is crude, and those within an ion's own shell, which colour many such crystals, are missing.", "The remaining notes are on the crystal's structure and ground state.", "The crystal's relaxation began in space group R3 with 36 atoms in the primitive cell, and didn't keep that symmetry.", "The magnetic order is undecided, since the lowest states are too close to rank with confidence."]}, "run_times": {"this_property": ["HSE06 single point with band energies (36 atoms, 3×3×3 k-mesh, bands at 9 k-points, spin-polarised): 2.3 min on 32 vCPUs (AMD EPYC).", "r²SCAN+U single point with independent-particle optics (36 atoms, 180 k-points, 90-point k-mesh for the optics, 261 bands, k·p interpolation between the k-points, spin-polarised): 11 min on 16 vCPUs (AMD EPYC).", "r²SCAN+U single point with independent-particle optics (36 atoms, 180 k-points, 1 k-point for the optics, 75 empty bands, spin-polarised): 15 min on 16 vCPUs (AMD EPYC).", "Together these used 8.2 vCPU-hours."]}}